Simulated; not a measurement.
{"formula": "YPS4", "space_group": "I4_1/acd", "property": "spin–orbit splittings at the band edges", "method": {"name": "r²SCAN with spin–orbit coupling", "program": "dft", "known_error": "In our tests on 11 semiconductors with no atom heavier than tellurium, r²SCAN's split-off energies were typically 5% under the measured ones (in Carrier and Wei, arXiv:cond-mat/0403409), while its gaps are usually too narrow, and its spin splittings have had only one test against measurement (Sakano et al., arXiv:1205.3005)."}, "notes": ["The bands, and so the gap, were made self-consistent with spin–orbit coupling, with no atom moved.", "The crystal has an inversion, which with time reversal keeps every level twofold, so no band's spins are split.", "Coordinates of k are in the reciprocal axes of the conventional cell.", "The remaining notes are on the crystal's structure and ground state.", "The gap in r²SCAN is typically 20 to 30% too narrow, by our tests."], "caution": "The crystal's structure or ground state is in some doubt; see the notes after the results.", "values": {"r²SCAN_gap_without_the_coupling_eV": 2.56, "r²SCAN_gap_with_the_coupling_eV": 2.55, "valence_top_at": "zone-boundary point k = (0, 0, 1)", "conduction_bottom_at": "near k = (0.26, 0, 0.99)", "valence_spin_splitting_meV": 0, "valence_spin_splitting_coefficient_α_eV_Å": 0, "conduction_spin_splitting_meV": 0, "conduction_spin_splitting_coefficient_α_eV_Å": 0}, "structure": {"origin_choice": 2, "cell": {"a": 10.74, "c": 19.095}, "sites": [["Y", "8a", 0, 0.25, 0.375], ["Y", "8b", 0, 0.25, 0.125], ["P", "16e", 0.0377, 0, 0.25], ["S", "32g", 0.0661, 0.0043, 0.8391], ["S", "32g", 0.0882, 0.1133, 0.0034]], "relaxed_in": "r²SCAN", "starting_structure": "a measured one from the Crystallography Open Database"}, "ground_state": {"method": "r²SCAN", "program": "dft", "energy_above_hull_meV_per_atom": 0, "magnetic_order": "none"}, "notes_on_the_results": {"notes": ["Without the coupling, neither edge is a threefold level that lies clear of the other bands, so no split-off energy is given.", "The remaining notes are on the crystal's structure and ground state.", "Only estimates put some other structures of this formula higher, so one may still be lower. They rest on stored DFT results in the DFT code's r²SCAN+rVV10, shifted by a fit to the scale of the DFT code's r²SCAN. Only the shift depends on structures that a learned potential relaxed."]}, "run_times": {"this_property": ["r²SCAN+SOC single point with band energies (48 atoms, 16 k-points, with a search for the band edges over many further k-points): 69 s on 16 vCPUs (AMD EPYC)."]}}